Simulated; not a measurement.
{"formula": "C8H16N6S2", "space_group": "C2/c", "property": "spin–orbit splittings at the band edges", "method": {"name": "r²SCAN with spin–orbit coupling", "program": "dft", "known_error": "In our tests on 11 semiconductors with no atom heavier than tellurium, r²SCAN's split-off energies were typically 5% under the measured ones (in Carrier and Wei, arXiv:cond-mat/0403409), while its gaps are usually too narrow, and its spin splittings have had only one test against measurement (Sakano et al., arXiv:1205.3005)."}, "notes": ["The bands, and so the gap, were made self-consistent with spin–orbit coupling, with no atom moved.", "The crystal has an inversion, which with time reversal keeps every level twofold, so no band's spins are split.", "Coordinates of k are in the reciprocal axes of the conventional cell."], "caution": "The crystal's structure or ground state is in some doubt; see the notes after the results.", "structure": {"cell": {"a": 9.641, "b": 7.222, "c": 17.395, "beta": 105.54}, "sites": [["C", "4e", 0, 0.1846, 0.25], ["C", "4e", 0, 0.7179, 0.25], ["C", "8f", 0.026, 0.4373, 0.4714], ["C", "8f", 0.1202, 0.0491, 0.8405], ["C", "8f", 0.1365, 0.0506, 0.7067], ["H", "8f", 0.0058, 0.3698, 0.6996], ["H", "8f", 0.0334, 0.2063, 0.098], ["H", "8f", 0.0959, 0.2718, 0.2678], ["H", "8f", 0.1146, 0.1358, 0.8911], ["H", "8f", 0.1457, 0.275, 0.0356], ["H", "8f", 0.1418, 0.138, 0.6562], ["H", "8f", 0.2155, 0.0394, 0.3583], ["H", "8f", 0.2317, 0.0382, 0.2228], ["N", "8f", 0.0085, 0.0699, 0.1814], ["N", "8f", 0.0555, 0.2924, 0.0547], ["N", "8f", 0.1312, 0.1686, 0.7743], ["S", "8f", 0.1767, 0.4838, 0.4447]], "relaxed_in": "r²SCAN+rVV10", "starting_structure": "a measured one from the Crystallography Open Database"}, "values": {"r²SCAN_gap_without_the_coupling_eV": 1.76, "r²SCAN_gap_with_the_coupling_eV": 1.76, "valence_top_at": "zone-boundary point k = (1, 0, 0)", "conduction_bottom_at": "zone-boundary point k = (0.5, 0.5, 0)", "valence_spin_splitting_meV": 0, "valence_spin_splitting_coefficient_α_eV_Å": 0, "conduction_spin_splitting_meV": 0, "conduction_spin_splitting_coefficient_α_eV_Å": 0}, "ground_state": {"method": "r²SCAN+rVV10", "program": "dft", "energy_above_hull_meV_per_atom": 187, "magnetic_order": "none"}, "notes_on_the_results": {"notes": ["Without the coupling, neither edge is a threefold level that lies clear of the other bands, so no split-off energy is given.", "The remaining notes are on the crystal's structure and ground state.", "In our tests on crystals of molecules, so narrow a gap in r²SCAN+rVV10 was typically 25 to 40% narrower than HSE06's, which may itself be too narrow."]}, "run_times": {"this_property": ["r²SCAN single point, 2 runs (64 atoms): 5 s (15 k-points) and 23 s (72 k-points) on 16 vCPUs (Intel Xeon).", "r²SCAN single point with band energies, 3 runs (64 atoms, 15 k-points): from 14 s (bands at 45 k-points) to 22 s (bands at 47 k-points) on 16 vCPUs (Intel Xeon), summing to 55 s.", "r²SCAN+SOC single point with band energies (64 atoms, 15 k-points, with a search for the band edges over many further k-points): 27 s on 16 vCPUs (Intel Xeon).", "Together these used 29 vCPU-minutes."]}}